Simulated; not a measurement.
{"formula": "BaNiPtGe2", "space_group": "I-4m2", "property": "electric field gradients and quadrupole couplings", "method": {"name": "r²SCAN", "program": "dft", "known_error": "These runs use's own PAW data, which differ from the ground state's."}, "notes": ["The gradients are for atoms at rest. Vzz is the tensor's principal value of largest size. A coupling is the size of eQVzz/h, for the isotope's tabulated quadrupole moment Q (Stone, IAEA, INDC(NDS)-0833, 2021).", "Spin–orbit coupling is left out, which can move the gradients at and beside Pt. In our tests it moved some heavy elements' by next to nothing, and Bi's in Bi₂Se₃ by over half.", "We haven't compared a gradient at Pt with measurement, so the known error doesn't cover it."], "caution": "Some of these results are doubtful; see the notes after them.", "values": {"sites": {"Ba": {"Vzz_1e21_V_per_m2": -8.14, "asymmetry": 0.0, "isotope": "137Ba", "quadrupole_coupling_size_MHz": 46.4, "highest_NQR_line_MHz": 23.2}, "Ni": {"Vzz_1e21_V_per_m2": null}, "Pt": {"Vzz_1e21_V_per_m2": 9.37, "asymmetry": 0.0, "Vzz_axis": "along c"}, "Ge": {"Vzz_1e21_V_per_m2": 6.71, "asymmetry": 0.11, "isotope": "73Ge", "quadrupole_coupling_size_MHz": 31.8, "highest_NQR_line_MHz": 5.3}}}, "structure": {"cell": {"a": 4.295, "c": 11.651}, "sites": [["Ba", "2a", 0, 0, 0], ["Ni", "2c", 0, 0.5, 0.25], ["Pt", "2d", 0, 0.5, 0.75], ["Ge", "4e", 0, 0, 0.3485]], "relaxed_in": "r²SCAN", "starting_structure": "a calculated one from the Alexandria database"}, "ground_state": {"method": "r²SCAN", "program": "dft", "energy_above_hull_meV_per_atom": 100, "magnetic_order": "none"}, "notes_on_the_results": {"notes": ["In 10²¹ V/m², Vzz comes out as +0.56 (asymmetry 0.00) at Ni. That isn't given as a value, since it changes much with the k-points.", "By Löwdin's projections in the DFT code, Pt's d orbitals hold 8.99 electrons, and dxy + dx²−y² − (dxz + dyz)/2 − dz² is −0.07, with z along the axis of Vzz. These counts move charge from anions to cations, so they compare only between sites with like neighbours, and to about 0.03 electron. A positive imbalance makes Vzz more positive, but uneven p orbitals, which aren't counted, often outweigh it.", "The gradient at Pt is what is left of large parts that cancel.", "At Ba and Ge, a coarser mesh of k-points may change the gradient by up to a quarter, or by 0.04 × 10²¹ V/m² where it is small."]}, "run_times": {"this_property": ["r²SCAN single point with electric field gradients (5 atoms, 4,000 k-points): 39 s on 4 vCPUs (Intel Xeon).", "r²SCAN single point with electric field gradients on a coarser k-mesh as a check (5 atoms, 1,728 k-points): 40 s on 4 vCPUs (Intel Xeon).", "r²SCAN single point (5 atoms, 864 k-points): 37 s on 4 vCPUs (Intel Xeon).", "Together these used 7.7 vCPU-minutes."]}}